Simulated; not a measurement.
{"formula": "Ag2GaTe3", "space_group": "Cc", "property": "band gap", "method": {"name": "HSE06, without phonons or spin–orbit coupling, but for the values that name the coupling", "program": "dft", "known_error": "In our tests HSE06 closed several narrow gaps, of up to 0.3 eV, and an optical one of 0.75 eV. A zero can also be false where the real crystal has a lower symmetry."}, "notes": ["The calculation keeps the crystal's symmetry, so it could miss a gap that needs orbitals or charges to order, or atoms to pair."], "structure": {"cell": {"a": 7.631, "b": 13.36, "c": 7.499, "beta": 108.67}, "sites": [["Ag", "4a", 0, 0.0848, 0], ["Ag", "4a", 0.005, 0.2547, 0.501], ["Ga", "4a", 0.0148, 0.418, 0.0111], ["Te", "4a", 0.374, 0.4149, 0.1175], ["Te", "4a", 0.383, 0.0772, 0.1372], ["Te", "4a", 0.3828, 0.2429, 0.618]], "relaxed_in": "r²SCAN+rVV10", "starting_structure": "a calculated one from the Alexandria database"}, "values": {"band_gap_eV": 0.0, "band_gap_with_spin_orbit_eV": 0.0}, "ground_state": {"method": "r²SCAN+rVV10", "program": "dft", "energy_above_hull_meV_per_atom": 52, "band_gap_eV": 0.0, "band_gap_with_spin_orbit_eV": 0.0, "magnetic_order": "none"}, "notes_on_the_results": {"notes": ["When HSE06 is made self-consistent with spin–orbit coupling, there is still no gap."]}, "run_times": {"this_property": ["HSE06 single point with band energies (12 atoms, 36 k-points, bands at 7 k-points): 4.5 min on 16 vCPUs (AMD EPYC).", "HSE06 single point (12 atoms, 36 k-points): 3.1 min on 16 vCPUs (AMD EPYC).", "r²SCAN+SOC single point with band energies (12 atoms, 80 k-points, with a search for the band edges over many further k-points): 63 s on 16 vCPUs (AMD EPYC).", "HSE06+SOC single point with band energies (12 atoms, 36 k-points, bands at 3 k-points): 28 min on 32 vCPUs (AMD EPYC).", "r²SCAN single point (12 atoms, 3×3×3 k-mesh): 14 s on 4 vCPUs (AMD EPYC).", "r²SCAN single point (12 atoms, 288 k-points): 32 s on 16 vCPUs (AMD EPYC).", "r²SCAN single point with band energies (12 atoms, 135 k-points, bands at 211 k-points): 55 s on 16 vCPUs (AMD EPYC).", "Together these used 18 vCPU-hours."]}}